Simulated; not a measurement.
{"formula": "Pu(OH)2Br", "space_group": "P2_1/m", "property": "refractive index and optical absorption", "method": {"name": "r²SCAN by independent particles, moved to HSE06's gap, without excitons, local fields, phonons or spin–orbit coupling", "program": "dft", "known_error": "We have no test on magnets, and in our tests on 54 other crystals with direct gaps over 1.2 eV, it missed the refractive index measured below the gap by 3% on average."}, "notes": ["Spin–orbit coupling, which is left out, splits a partly filled f shell, and may change the gap and this spectrum markedly.", "The onsets share the error of HSE06's gap. We have no test on such magnets, and in our tests on four magnetic dioxides of actinides HSE06 missed the measured gap by 0.3 eV on average.", "The remaining notes are on the crystal's structure and ground state.", "A partly filled 5f shell has several states in r²SCAN, and a calculation can end in one that is up to 0.1 eV per atom above the lowest, with another gap and another ranking of the magnetic orders.", "r²SCAN puts the filled 5f levels of plutonium too high and the empty ones too low, so the real gap may be much wider than r²SCAN's, as it was by 1.5 to 2 eV in our tests of three dioxides.", "With spin–orbit coupling a gap in r²SCAN is usually too narrow, so it needn't be nearer the real one than the gap without.", "r²SCAN can choose the wrong magnetic order, or give one to a crystal that really has none."], "caution": "Some of these results are doubtful; see the notes after them.", "structure": {"cell": {"a": 6.271, "b": 3.944, "c": 7.104, "beta": 113.03}, "sites": [["Pu", "2e", 0.1873, 0.25, 0.3726], ["O", "2e", 0.072, 0.25, 0.6576], ["O", "2e", 0.6053, 0.25, 0.4306], ["H", "2e", 0.1957, 0.25, 0.7924], ["H", "2e", 0.6123, 0.25, 0.2969], ["Br", "2e", 0.7332, 0.25, 0.9435]], "relaxed_in": "r²SCAN", "starting_structure": "a calculated one, made by putting other elements into a structure from the Materials Project or the Crystallography Open Database and relaxing it with the learned potential PET-OMat"}, "values": {"refractive_index_at_long_wavelengths": 1.88, "electronic_permittivity": 3.55, "refractive_index_at_589_nm": 1.92, "refractive_index_at_589_nm_by_polarisation": {"perpendicular to the bc plane": 1.87, "along b": 1.93, "along c": 1.94}, "birefringence_at_long_wavelengths": 0.063, "birefringence_at_589_nm": 0.07, "abbe_number": 38, "onset_of_direct_absorption_at_1_per_μm_eV": 3.43, "onset_above_band_gap_eV": 0.15, "onset_of_direct_absorption_at_10_per_μm_eV": 5.93, "direct_absorption_at_589_nm_per_μm": 0, "efficiency_of_an_ideal_solar_cell_0.5_μm_thick_by_direct_absorption_percent": 1.6}, "ground_state": {"method": "r²SCAN", "program": "dft", "energy_above_hull_meV_per_atom": 0, "magnetic_order": "antiferromagnetic", "kind_of_order_is_decided_in_this_method": false}, "notes_on_the_results": {"notes": ["Every transition is moved up by 2.50 eV, which makes the least direct gap 3.29 eV, as in HSE06. That is also its band gap.", "The transition across r²SCAN's least direct gap is forbidden or nearly so: its Kane energy 2|p|²/m is under 0.01 eV. No transition at that point up to 3.0 eV higher has a mean Kane energy of 1 eV.", "Some polarisation reaches 1 per μm at 3.34 eV, and at 3.54 eV all of them do, a spread of 0.21 eV. The first polarisation lies along b and the last nearly perpendicular to the bc plane, 90° apart.", "Up to 10 eV, the mean ε₂, smoothed by 0.1 eV, has a peak of 0.48 at 3.9 eV.", "The shift exceeds the gap that it corrects, so the strength of the absorption near the edge is uncertain. Where that absorption is strong, the index is uncertain too, even at long wavelengths. In a magnet one shift for all transitions is crude, and those within an ion's own shell, which colour many such crystals, are missing. With Pu, spin–orbit coupling could lower the edge by anything from almost nothing to about 1.2 eV, and no value from this spectrum is corrected for that. If p, d or f levels of Pu form a band edge, spin–orbit coupling mixes them, which can brighten a weak or forbidden transition, though not one that parity forbids, and can shrink the spread between polarisations. r²SCAN misplaces the f levels of Pu, so the transitions from or to them are unreliable.", "The remaining notes are on the crystal's structure and ground state.", "The ground state's moments on plutonium are the spins alone, without the orbital moments that spin–orbit coupling brings. The real moments on plutonium, and their order, may be quite different, or they may vanish.", "The magnetic order is undecided, since the lowest states are too close to rank with confidence.", "The gap depends on the order: in r²SCAN and on the same k-points, another state, with a net moment of 5.0 μB per formula unit, has a gap that is 0.12 eV narrower."]}, "run_times": {"this_property": ["HSE06 single point with band energies, 2 runs (24 atoms, 30 k-points, bands at 7 k-points, spin-polarised): 4.8 to 5.8 min each on 16 vCPUs (Intel Xeon).", "PBEsol+U single point, 2 runs (24 atoms, 8 k-points, spin-polarised): 13 to 19 s each on 4 vCPUs (Intel Xeon).", "PBEsol+U search for the lowest filling of the orbitals (24 atoms, 8 k-points, spin-polarised, light settings): 58 s on 4 vCPUs (Intel Xeon).", "r²SCAN single point with independent-particle optics, 2 runs (24 atoms, 144 k-points, spin-polarised): 57 s (1 k-point for the optics, 79 empty bands) and 10 min (119 empty bands, k·p interpolation between the k-points) on 16 vCPUs (Intel Xeon).", "Together these used 5.9 vCPU-hours."]}}